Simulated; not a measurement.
{"formula": "BaMgGa", "space_group": "Pnma", "property": "optical response and colour of a metal", "method": {"name": "r²SCAN", "program": "dft", "known_error": "In our tests on 21 metals, its reflectance near 633 nm missed the measured one by 4 percentage points in the median, but by 19 to 28 in copper, TiN and AuAl₂, and in an earlier test by 38 in VN."}, "notes": ["The spectrum is that of independent particles, without local fields or spin–orbit coupling. The free electrons' damping isn't calculated, but taken as 0.1 eV. The transitions between bands are smeared by 0.1 eV, and their lifetimes, which would smooth peaks and dips, are left out.", "A reflectance is a flat surface's at normal incidence, and the colour is that of its mirror reflection in daylight. They and ε are means over polarisations. The film is free-standing and has that mean ε, and the sunlight is AM1.5G. The sphere is far smaller than the wavelength, and a value for a range is a mean over photon energy.", "The lowest plasmon is taken as the first energy at which ε₁ rises through zero with an ε₂ under 2, or under 5 if that zero is sharp. The strongest peak of energy loss can lie far higher. Over 8 eV ε₁ often grazes zero, so the plasmon can be many eV wide, and another zero could have counted. Its energy hasn't been tested against measurement."], "values": {"unscreened_plasma_energy_of_free_electrons_eV": 2.84, "least_unscreened_plasma_energy_over_polarisations_eV": 2.46, "polarisation_of_plasmon_and_onset": "along a", "lowest_plasmon_eV": 10.38, "interband_onset_eV": null, "reflectance_percent": {"450 nm": 55, "550 nm": 50, "633 nm": 52, "650 nm": 51}, "permittivity_at_633_nm": {"ε1": 0.93, "ε2": 19}, "interband_ε2": {"0.5 eV": 42, "0.75 eV": 29, "1 eV": 19, "1.25 eV": 17, "1.5 eV": 21, "2 eV": 18, "3 eV": 12, "5 eV": 3.6}, "colour_CIELAB": {"L*": 77, "a*": 2, "b*": -4, "C*": 4}, "sunlight_absorbed_by_an_opaque_piece_percent": 46, "daylight_through_a_10_nm_film_percent": 26, "width_of_hyperbolic_range_eV": 0.0, "absorption_of_a_small_sphere_in_water_um2_per_um3": {"400 to 700 nm": 16, "700 to 1350 nm": 6.9}, "mean_interband_ε2_from_800_to_2500_nm": 24}, "structure": {"cell": {"a": 8.501, "b": 5.064, "c": 8.25}, "sites": [["Ba", "4c", 0.0085, 0.25, 0.1778], ["Mg", "4c", 0.151, 0.25, 0.5776], ["Ga", "4c", 0.3106, 0.25, 0.8961]], "relaxed_in": "r²SCAN", "starting_structure": "a calculated one from the Alexandria database"}, "ground_state": {"method": "r²SCAN", "program": "dft", "energy_above_hull_meV_per_atom": 47, "magnetic_order": "none"}, "notes_on_the_results": {"notes": ["The free electrons' plasma energy is 2.84 eV (3.1 along a, 2.9 along b and 2.5 along c). The plasmon is given for light polarised along a, where the crystal conducts best. That polarisation's ε₁ first rises through zero at 1.14 eV, but with an ε₂ of 19 that is too damped to count as a plasmon. The lowest zero that is sharp, or has little loss, is the plasmon at 10.38 eV.", "Up to 8 eV, the mean ε₂ of the transitions between bands has a local peak of 21 at 1.4 eV. For light polarised along a, the ε₂ of the transitions between bands is already over 1 at 0.3 eV, the lowest energy that is looked at, so no onset is given. A clear window, in which it stays under 1 just above the plasmon, is looked for only where the plasmon lies under 5 eV.", "At 633 nm, by axis, ε is −2.3 + 15i along a, 4.7 + 17i along b and 0.42 + 24i along c. Depending on the polarisation, it reflects 53% along a, 47% along b and 56% along c, a contrast of 9 points.", "The absorption of a small sphere of it in water has no strong, clear peak between 0.5 and 5 eV, but rises to 141 μm² per μm³ by 5 eV. The sphere's plasmon needs ε₁ near −3.5 and a small ε₂.", "From 1.74 eV to 2.53 eV, ε₁ is negative for one polarisation and positive for another, and that is the widest of several such stretches. But to count as hyperbolic it has to be larger in size than ε₂ in both, and no such range is 0.05 eV wide. Within that stretch it comes nearest at 1.96 eV, where ε is −2.3 + 15i along a, 4.7 + 17i along b and 0.38 + 24i along c.", "The remaining notes are on the crystal's structure and ground state.", "The crystal lies 47 meV per atom above another structure of this formula, one from OQMD in space group P4/nmm."]}, "run_times": {"this_property": ["r²SCAN single point with independent-particle optics (12 atoms, 168 k-points, 84-point k-mesh for the optics, 184 bands, k·p interpolation between the k-points): 3.0 min on 4 vCPUs (Intel Xeon)."]}}